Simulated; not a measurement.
{"formula": "MoCrP", "space_group": "P-62m", "property": "magnetic ground state among collinear orders", "method": {"name": "r²SCAN", "program": "dft", "known_error": "On metals of V to Ni other than oxides and halides in our tests, it told rightly whether a magnet has a net moment or is an antiferromagnet in 82 of 96, made strong magnets' net moments 14% too large on average, and gave moments to 13 of 22 that have no magnetic order. Its competing phases and elements may have used any of our builds. Put on one zero, their energies agreed within 0.13 meV per atom in nine of ten, but about one magnetic run in fifty ended in another state."}, "notes": ["The moments are spins alone, and a site's is that within a sphere whose radius is about 0.4 of its atom's shortest bond.", "r²SCAN puts the magnetic metals Cr, Fe and Co too low in energy beside many of their compounds, so one that has been made can seem unstable, most of all where that element is among its competing phases.", "Plain r²SCAN's moments in the antiferromagnetic metals that we tested were about right where the measured ones are large, but 1 to 2 μB too high where those are about 2 μB or less. Plain r²SCAN also gives moments, small or large, to many metals that have no magnetic order."], "caution": "Some of these results are doubtful; see the notes after them.", "values": {"magnetic_order": "antiferromagnetic", "kind_of_order_is_decided_in_this_method": false, "net_moment_μB_per_formula_unit": 0.0, "site_moments_μB": {"Mo": [0.39, -0.39, 0.04, -0.04], "Cr": [2.1, -2.1, 1.86, -1.86]}, "list_of_orders": [{"order": "spins opposed in 2/3 of the Cr–Cr pairs at 2.63 Å, none at 3.56 Å, 2/3 at 4.09 Å and none at 6.15 Å", "energy_meV_per_magnetic_atom": -93}, {"order": "the ground state's order (spins opposed in 2/3 of the Cr–Cr pairs at 2.63 Å, none at 3.56 Å, 2/3 at 4.09 Å and 2/3 at 6.15 Å)", "energy_meV_per_magnetic_atom": -88}, {"order": "spins opposed in none of the Cr–Cr pairs at 2.63 Å, none at 3.56 Å, 2/3 at 4.09 Å and 2/3 at 6.15 Å (1.4 to 1.7 μB on Cr)", "energy_meV_per_magnetic_atom": -23}, {"order": "spins opposed in 2/3 of the Cr–Cr pairs at 2.63 Å, all at 3.56 Å, 2/3 at 4.09 Å and 2/3 at 6.15 Å", "energy_meV_per_magnetic_atom": -3.5}, {"order": "parallel spins (1.4 μB on Cr)", "energy_meV_per_magnetic_atom": 0}]}, "structure": {"cell": {"a": 6.153, "c": 3.564}, "sites": [["Mo", "3f", 0.4088, 0, 0], ["Cr", "3g", 0.7534, 0, 0.5], ["P", "1a", 0, 0, 0], ["P", "2d", "1/3", "2/3", 0.5]], "relaxed_in": "r²SCAN", "starting_structure": "a calculated one from the Alexandria database"}, "ground_state": {"method": "r²SCAN", "program": "dft", "energy_above_hull_meV_per_atom": 85}, "notes_on_the_results": {"notes": ["By their coarse meshes of k-points, the list's energies can be several meV off.", "The magnetic order is undecided, since the lowest states are too close to rank with confidence. One of them has a net moment of 0.5 μB per formula unit, and the values are for another. Spins are opposed in 2/3 of the Cr–Cr pairs at 2.63 Å and in none at 3.56 Å. The spins form alternating (100) layers, 1.3 to 2.7 Å apart.", "This is the lowest state found from 23 collinear starts. The list's distances and energies, per Cr, are from rougher runs with fewer k-points, on one structure close to the final one. With the two compared states relaxed and with the full k-points, this state lies 44 meV per Cr below parallel spins. The order that is lowest in the list ends 0.7 meV per Cr above this one. The list leaves out further states, from +68 up.", "By our own fit to the orders' energies, the Cr–Cr pairs at 2.63 Å favour opposed spins, yet this order has 1/3 of them parallel. So a non-collinear order, which this search leaves out, may be lower.", "In its magnetic order, a distortion shifts atoms by up to 0.06 Å, which is averaged out in the structure that is given."]}}